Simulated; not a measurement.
{"formula": "ScCu4Si2", "space_group": "P4_2/mnm", "property": "electron–phonon coupling and superconductivity", "method": {"name": "Harmonic phonons and their coupling to the electrons by linear response in r²SCAN, without spin–orbit coupling, and then the isotropic Eliashberg equations, with an assumed μ* of 0.13, the conventional value (arXiv:cond-mat/9604124), which we take at the phonons' root mean square energy", "program": "dft", "known_error": "In our tests on 39 superconductors it gave 0.3 to 5.5 times the measured transition temperature, and typically 1.3 times, on 20 its λ was typically 1.5 times the value inferred from experiment, and a few metals that hardly superconduct, or don't, got transitions of up to 12 K."}, "notes": ["The mesh of phonons stands for a supercell 13 Å wide. The electrons' smearing of 0.4 eV, with which the phonons were calculated, can hide a weak charge-density wave. For the sums over the Fermi surface, the phonons and their coupling were interpolated onto a much denser mesh.", "With an eighth of the points on the mesh for the Fermi surface, λ comes out within 1%. The full mesh's density of states is within 3% of the converged one. The phonons' own mesh wasn't refined. At q = (0.5, 0, 0) and q = (0.5, 0, 0.5) in the reciprocal axes of the cell that is given, where a distortion would double the primitive cell, the phonons are merely interpolated, so an instability there could be missed.", "A transition temperature of zero means that none was found down to 0.1 K."], "caution": "Some of these results are doubtful; see the notes after them.", "structure": {"cell": {"a": 7.062, "c": 3.798}, "sites": [["Sc", "2a", 0, 0, 0], ["Cu", "8i", 0.1555, 0.5925, 0], ["Si", "4f", 0.2838, 0.2838, 0]], "relaxed_in": "r²SCAN", "starting_structure": "a calculated one from the Alexandria database"}, "values": {"electron_phonon_coupling_lambda": 0.34, "lambda_by_the_element_that_moves": {"Sc": 0.05, "Cu": 0.2, "Si": 0.09}, "three_lowest_branches_share_of_lambda_percent": 16, "most_strongly_coupled_share_of_the_zone_that_gives_half_of_lambda_percent": 46, "superconducting_temperature_K": 0.0, "superconducting_temperature_at_other_mu_star_K": {"0.10": 0.26, "0.16": 0}, "superconducting_temperature_anisotropic_K": 0.0, "sommerfeld_coefficient_with_phonon_enhancement_mJ_per_K2_per_mol_of_formula_units": 8.1, "states_of_both_spins_at_fermi_level_per_eV_per_atom": 0.37, "plasma_energy_eV": 3.9, "root_mean_square_fermi_speed_1e6_m_per_s": 0.46, "coupling_weighted_logarithmic_mean_phonon_energy_meV": 19, "coupling_weighted_root_mean_square_phonon_energy_meV": 25, "lambda_times_mean_square_phonon_energy_meV2": 210, "phonon_energy_below_which_half_of_lambda_lies_meV": 20, "highest_phonon_energy_meV": 48}, "ground_state": {"method": "r²SCAN", "program": "dft", "energy_above_hull_meV_per_atom": 13, "magnetic_order": "none"}, "notes_on_the_results": {"notes": ["The density of states is averaged over much less than 0.1 eV, and a mean over that range differs from it."]}, "run_times": {"this_property": ["r²SCAN single point, 2 runs (14 atoms): 5 s (48 k-points) and 33 s (450 k-points) on 4 vCPUs (Intel Xeon).", "r²SCAN relaxation (14 atoms, 192 k-points, 5 steps): 17 s on 16 vCPUs (Intel Xeon).", "r²SCAN DFPT electron–phonon coupling with its ground state, Boltzmann resistivity and Eliashberg equations (14 atoms, 216 k-points, 8-point q-mesh, 4,096-point fine k- and q-mesh): 83 min on 60 vCPUs (Intel Xeon).", "Together these used 83 vCPU-hours."]}}